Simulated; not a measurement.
{"formula": "Na3BaSr2As2P", "space_group": "Amm2", "property": "refractive index and optical absorption", "method": {"name": "r²SCAN+rVV10 by independent particles, moved to HSE06's gap, without excitons, local fields, phonons or spin–orbit coupling", "program": "dft", "known_error": "In our tests on 54 crystals with direct gaps over 1.2 eV, it missed the refractive index measured below the gap by 3% on average, while Abbe numbers were about a quarter too high, and absorption near the edge was often only half the measured."}, "notes": ["The onsets share the error of HSE06's gap. In our tests on 150 semiconductors to which it gave 1 to 4 eV, HSE06 missed the measured gap by 0.3 eV on average, and was up to about 1 eV too narrow in ionic ones.", "The remaining notes are on the crystal's structure and ground state.", "The gap in r²SCAN+rVV10 is typically 20 to 30% too narrow, by our tests."], "caution": "Some of these results are doubtful; see the notes after them.", "structure": {"cell": {"a": 4.604, "b": 13.689, "c": 7.775}, "sites": [["Na", "2a", 0, 0, 0], ["Na", "4d", 0, 0.1199, 0.3557], ["Ba", "2b", 0.5, 0, 0.6521], ["Sr", "4e", 0.5, 0.2046, 0.0351], ["As", "4d", 0, 0.1716, 0.7412], ["P", "2b", 0.5, 0, 0.2296]], "relaxed_in": "r²SCAN+rVV10", "starting_structure": "a calculated one from the Open Quantum Materials Database"}, "values": {"refractive_index_at_long_wavelengths": 2.73, "electronic_permittivity": 7.44, "refractive_index_at_589_nm": 3.37, "refractive_index_at_589_nm_by_polarisation": {"along a": 3.3, "along b": 3.43, "along c": 3.39}, "birefringence_at_long_wavelengths": 0.009, "birefringence_at_589_nm": 0.134, "abbe_number": null, "onset_of_direct_absorption_at_1_per_μm_eV": 1.8, "onset_above_band_gap_eV": 0.04, "onset_of_direct_absorption_at_10_per_μm_eV": 2.32, "direct_absorption_at_589_nm_per_μm": 4.1, "efficiency_of_an_ideal_solar_cell_0.5_μm_thick_by_direct_absorption_percent": 26.0}, "ground_state": {"method": "r²SCAN+rVV10", "program": "dft", "energy_above_hull_meV_per_atom": 7, "magnetic_order": "none"}, "notes_on_the_results": {"notes": ["Every transition is moved up by 0.18 eV, which makes the least direct gap 1.76 eV, as in HSE06. That is also its band gap.", "The transition across r²SCAN+rVV10's least direct gap, at Γ, is allowed: its Kane energy 2|p|²/m is 1.17 eV, as a mean over polarisations (3.5 along a, 0.00 along b and 0.00 along c). Another strong transition lies only 0.03 eV higher, and isn't counted.", "Some polarisation reaches 1 per μm at 1.76 eV, and at 2.11 eV all of them do, a spread of 0.35 eV. By axis, it is first reached at 1.76 eV along a, 2.11 eV along b and 2.07 eV along c.", "Up to 9 eV, the mean ε₂, smoothed by 0.1 eV, has a peak of 14 at 3.6 eV.", "Light of 589 nm lies above the direct gap, so the index there is the real part of a complex one, which we haven't tested and which can change fast with the wavelength. The mean index rises by 0.3247 from 656 to 486 nm, for an Abbe number of 7.3, which doesn't count, since the crystal absorbs at or near those wavelengths.", "Sunlight (AM1.5G) offers 20.9 mA/cm² above the band gap of 1.76 eV, of which a film 500 nm thick on a mirror, with no reflection at its front, absorbs 19.4. With only the radiative loss of a perfect absorber with that gap, a film's efficiency would be 26.0%."]}, "run_times": {"this_property": ["HSE06 single point with band energies (9 atoms, 45 k-points, bands at 7 k-points): 23 s on 16 vCPUs (Intel Xeon).", "r²SCAN+rVV10 single point with independent-particle optics (9 atoms, 72 k-points, 36-point k-mesh for the optics, 106 bands, k·p interpolation between the k-points): 73 s on 4 vCPUs (Intel Xeon).", "r²SCAN+rVV10 single point with independent-particle optics (9 atoms, 72 k-points, 1 k-point for the optics, 32 empty bands): 59 s on 4 vCPUs (Intel Xeon).", "Together these used 15 vCPU-minutes."]}}